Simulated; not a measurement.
{"formula": "TaRuP", "space_group": "Pnma", "property": "Raman spectrum", "method": {"name": "harmonic modes at Γ, from force constants by perturbation theory in r²SCAN", "program": "The DFT code, with our own scripts for the modes and their symmetries", "known_error": "In our tests on 8 metals, half of 23 measured Raman lines were met within 2.1%, but three were 13 to 15% off."}, "notes": ["Only a few kinds of bond are examined in naming a mode's motion, so it may also stretch others.", "The lines' areas aren't calculated.", "The k-points can move a metal's low modes far: in our tests a denser mesh raised one by half in one metal, and made a large imaginary one real in another.", "The values leave out spin–orbit coupling."], "caution": "Some of these results are doubtful; see the notes after them.", "structure": {"cell": {"a": 6.301, "b": 3.71, "c": 7.162}, "sites": [["Ta", "4c", 0.0244, 0.25, 0.1718], ["Ru", "4c", 0.1451, 0.25, 0.5636], ["P", "4c", 0.2677, 0.25, 0.8753]], "relaxed_in": "r²SCAN", "starting_structure": "a calculated one from the Materials Project"}, "values": {"lines_allowed_by_symmetry": 18, "strongest_line_cm-1": null, "strongest_line_percent_of_area": null, "strongest_line_efficiency_1e-9_per_cm_per_sr": null, "total_efficiency_1e-9_per_cm_per_sr": null, "lines": [{"frequency_cm-1": 108, "symmetry": "B1g", "kinetic_energy_and_motion": "Ta 97%"}, {"frequency_cm-1": 111, "symmetry": "B3g", "kinetic_energy_and_motion": "Ta 99%"}, {"frequency_cm-1": 127, "symmetry": "B2g", "kinetic_energy_and_motion": "Ta 83%"}, {"frequency_cm-1": 133, "symmetry": "Ag", "kinetic_energy_and_motion": "Ta 95%"}, {"frequency_cm-1": 144, "symmetry": "Ag", "kinetic_energy_and_motion": "Ta 92%"}, {"frequency_cm-1": 154, "symmetry": "B2g", "kinetic_energy_and_motion": "Ta 94%"}, {"frequency_cm-1": 170, "symmetry": "Ag", "kinetic_energy_and_motion": "Ru 91%"}, {"frequency_cm-1": 187, "symmetry": "B2g", "kinetic_energy_and_motion": "Ru 80%, Ta 19%"}, {"frequency_cm-1": 193, "symmetry": "B1g", "kinetic_energy_and_motion": "Ru 87%"}, {"frequency_cm-1": 199, "symmetry": "B3g", "kinetic_energy_and_motion": "Ru 87%"}, {"frequency_cm-1": 237, "symmetry": "Ag", "kinetic_energy_and_motion": "Ru 93%"}, {"frequency_cm-1": 247, "symmetry": "B2g", "kinetic_energy_and_motion": "Ru 93%"}, {"frequency_cm-1": 335, "symmetry": "Ag", "kinetic_energy_and_motion": "P 91%"}, {"frequency_cm-1": 356, "symmetry": "B2g", "kinetic_energy_and_motion": "P 94%; stretches Ru–P"}, {"frequency_cm-1": 382, "symmetry": "B3g", "kinetic_energy_and_motion": "P 87%; stretches Ru–P"}, {"frequency_cm-1": 386, "symmetry": "B1g", "kinetic_energy_and_motion": "P 84%; stretches Ru–P"}, {"frequency_cm-1": 387, "symmetry": "Ag", "kinetic_energy_and_motion": "P 89%; stretches Ru–P"}, {"frequency_cm-1": 425, "symmetry": "B2g", "kinetic_energy_and_motion": "P 94%; stretches Ru–P"}], "optical_modes_by_where_symmetry_allows_them": {"Raman": "6Ag + 3B1g + 6B2g + 3B3g", "infrared": "5B1u + 2B2u + 5B3u", "neither Raman nor infrared": "3Au"}}, "ground_state": {"method": "r²SCAN", "program": "dft", "energy_above_hull_meV_per_atom": 0, "magnetic_order": "none"}, "notes_on_the_results": {"notes": ["In r²SCAN the crystal has no gap, so any laser would be in resonance.", "A separate calculation of its harmonic spectrum, by frozen waves, found no imaginary mode at its own wavevectors."]}, "run_times": {"this_property": ["r²SCAN DFPT Γ-point phonons with their ground state (12 atoms, 540 k-points): 13 min on 16 vCPUs (AMD EPYC)."]}}